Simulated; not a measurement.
{"guest": "Sn", "face": "Rh(100)", "about": "Sn in place of Rh, from the face inwards. That bears on whether it gathers at the face of a growing film of Rh, or is buried in it.", "method": "Plane-wave PAW DFT in VASP 6.6.1, with its usual datasets at 450 eV. rev-vdW-DF2 made the structures, from the proposals of the learned potential PET-MAD. RPBE, BEEF-vdW and r²SCAN+rVV10 are single points on those, with all lengths scaled to each one's own lattice. The face is an ideal one, in a small cell with no other defect, and energies are electronic unless they say otherwise. The slab is Rh48, 9.4 Å thick with its lowest 16 atoms held, in a cell of 0.58 nm² by 23 Å. Its k-mesh is 3×3 for structures and 5×5 for energies, which are extrapolated from a Gaussian smearing of 0.2 eV, and have a dipole correction. The slab's runs have no spin, and each state was tested for a magnet from one start in rev-vdW-DF2. Against rev-vdW-DF2's, lengths are +1.2% in RPBE, +1.2% in BEEF-vdW, -0.3% in r²SCAN+rVV10. The guest is counted from solid α-Sn, and the atom that it replaces from solid Rh.", "search": "One Rh atom was replaced in each of 3 of its planes. At each site, PET-MAD relaxed 32 starts up to 1.5 Å off the site, and DFT the lowest one or two that stayed within 2.4 Å of it and left the other atoms on theirs. Any structure in which whole planes of the film had slid was set aside, even if lower, since these values are for the unfaulted film. The guest may be lower between the atoms, on top of the face, or where a neighbour has filled the site, none of which is sought here, and nor is any barrier.", "known_errors": ["Our check against measurements, mostly quoted ones, had only lone atoms in pure metals, with no halogen and only two on a lattice site. It added the interstitials' zero-point energies. For the deepest H's energy against the enthalpy of solution in the bulk, in 14 cases (H), rev-vdW-DF2 was off by a mean 0.11 eV (24% of their mean size), and by 21% in the changes between them, which met our mark. The first figure is 42% in RPBE, 52% in BEEF-vdW and 23% in r²SCAN+rVV10. For the face's state against the deepest, beside the enthalpy of segregation, in 15 cases (C, S, Si and H), rev-vdW-DF2 was off by a mean 0.29 eV (23% of their mean size), and by 56% in the changes between them, which missed our mark. The first figure is 25% in RPBE, 25% in BEEF-vdW and 30% in r²SCAN+rVV10. Those on a lattice site were off by 0.70 eV (50%) and 0.75 eV (79%), against measurements that we had marked beforehand as weak.", "In random samples, the differences between a case's states and tops moved by a mean 0.01 eV (1% of their mean size) and at most 0.10 eV, in 174 cases, with two more k-points each way in rev-vdW-DF2. Lone atoms' formation energies then moved by a mean 0.01 eV (1% of their mean size) and at most 0.14 eV, in 171 cases. The Bader charges' grid wasn't tested.", "Our DFT code, a second code with its own datasets, differed on the energies between states and tops by a mean 0.02 eV (1% of their mean size) and at most 0.14 eV, in 122 cases, and in r²SCAN+rVV10 by a mean 0.02 eV (1% of their mean size) and at most 0.15 eV, in 122 cases. It didn't repeat the formation energies.", "On lattice sites, a larger slab moved those differences in rev-vdW-DF2 by a mean 0.11 eV (13% of their mean size) and at most 0.53 eV, in 18 cases, and the formation energies by a mean 0.09 eV (5% of their mean size) and at most 0.59 eV, in 20 cases.", "Between the atoms, a larger slab moved those differences in rev-vdW-DF2 by a mean 0.08 eV (4% of their mean size) and at most 0.37 eV, in 9 cases, and the formation energies by a mean 0.05 eV (4% of their mean size) and at most 0.20 eV, in 9 cases.", "With three times the starts, on the same potential, 1 of 119 states and 1 of 15 tops were new or over 0.05 eV lower."], "sites": [{"site_under_the_outermost_atoms_Å": 0.0, "the_guest_lies": "in the site", "formation_energy_eV": {"rev-vdW-DF2": -2.12, "RPBE": -1.87, "BEEF-vdW": -1.95, "r²SCAN+rVV10": -2.24, "range": "0.37 eV, 18% of their mean size", "signs": "agree"}, "energy_over_that_at_3.7_Å_eV": {"rev-vdW-DF2": -1.66, "RPBE": -1.42, "BEEF-vdW": -1.38, "r²SCAN+rVV10": -1.65, "range": "0.28 eV, 18% of their mean size", "signs": "agree"}, "in_rev-vdW-DF2": {"move_off_the_site_Å": 0.41, "height_over_the_clean_face's_outermost_atoms_Å": 0.41, "nearest_neighbours_Å": {"Rh": [2.77, 2.77, 2.77, 2.77, 2.93, 2.93, 2.93, 2.93]}, "bader_charge_e": 0.58, "largest_move_of_a_film_atom_Å": 0.05, "it_and_its_neighbours_Å": "Sn 0.00 0.00 0.41; Rh 1.93 -1.93 0.01; Rh -1.93 -1.93 0.01; Rh 1.93 1.93 0.01; Rh -1.93 1.93 0.01; Rh -1.90 0.00 -1.82; Rh 0.00 -1.90 -1.82; Rh 1.90 0.00 -1.82; Rh 0.00 1.90 -1.82"}}, {"site_under_the_outermost_atoms_Å": 1.8, "the_guest_lies": "in the site", "formation_energy_eV": {"rev-vdW-DF2": -0.56, "RPBE": -0.57, "BEEF-vdW": -0.72, "r²SCAN+rVV10": -0.73, "range": "0.17 eV, 26% of their mean size", "signs": "agree"}, "energy_over_that_at_3.7_Å_eV": {"rev-vdW-DF2": -0.1, "RPBE": -0.11, "BEEF-vdW": -0.16, "r²SCAN+rVV10": -0.14, "range": "0.06 eV, 47% of their mean size", "signs": "agree"}, "in_rev-vdW-DF2": {"move_off_the_site_Å": 0.05, "height_over_the_clean_face's_outermost_atoms_Å": -1.78, "nearest_neighbours_Å": {"Rh": [2.69, 2.69, 2.69, 2.69, 2.72, 2.72, 2.72, 2.72, 2.76, 2.76, 2.76, 2.76]}, "bader_charge_e": 0.91, "largest_move_of_a_film_atom_Å": 0.09, "it_and_its_neighbours_Å": "Sn 0.00 0.00 -1.78; Rh 1.94 0.00 0.08; Rh -1.94 0.00 0.08; Rh 0.00 1.94 0.08; Rh 0.00 -1.94 0.08; Rh 1.93 1.93 -1.81; Rh 1.93 -1.93 -1.81; Rh -1.93 1.93 -1.81; Rh -1.93 -1.93 -1.81; Rh 1.93 0.00 -3.75; Rh 0.00 1.93 -3.75; Rh -1.93 0.00 -3.75; Rh 0.00 -1.93 -3.75"}}, {"site_under_the_outermost_atoms_Å": 3.7, "the_guest_lies": "in the site", "formation_energy_eV": {"rev-vdW-DF2": -0.46, "RPBE": -0.45, "BEEF-vdW": -0.57, "r²SCAN+rVV10": -0.59, "range": "0.14 eV, 27% of their mean size", "signs": "agree"}, "in_rev-vdW-DF2": {"move_off_the_site_Å": 0.02, "height_over_the_clean_face's_outermost_atoms_Å": -3.71, "nearest_neighbours_Å": {"Rh": [2.74, 2.74, 2.74, 2.74, 2.75, 2.75, 2.75, 2.75, 2.75, 2.75, 2.75, 2.75]}, "bader_charge_e": 0.82, "largest_move_of_a_film_atom_Å": 0.09, "it_and_its_neighbours_Å": "Sn 0.00 0.00 -3.71; Rh 0.00 -1.93 -5.66; Rh 1.93 0.00 -5.66; Rh -1.93 0.00 -5.66; Rh 0.00 1.93 -5.66; Rh 1.94 -1.94 -3.70; Rh -1.94 -1.94 -3.70; Rh -1.94 1.94 -3.70; Rh 1.94 1.94 -3.70; Rh 0.00 -1.92 -1.74; Rh -1.92 0.00 -1.74; Rh 0.00 1.92 -1.74; Rh 1.92 0.00 -1.74"}}], "run_times": ["rev-vdW-DF2 single points on a crystal at several volumes in VASP, 2 runs (1 to 2 atoms): 361 to 444 s each on 16 vCPUs (AMD EPYC).", "RPBE single points on a crystal at several volumes in VASP, 2 runs (1 to 2 atoms): 28 to 39 s each on 16 vCPUs (Intel Xeon).", "BEEF-vdW single points on a crystal at several volumes in VASP, 2 runs (1 to 2 atoms): 242 to 406 s each on 16 vCPUs (Intel Xeon).", "r²SCAN+rVV10 single points on a crystal at several volumes in VASP, 2 runs (1 to 2 atoms): 82 to 303 s each on 16 vCPUs (AMD EPYC).", "a search with the learned potential PET-MAD, 4 runs (48 atoms): 42 to 58 s each on 16 vCPUs (AMD EPYC, Intel Xeon).", "rev-vdW-DF2 relaxation of a slab in VASP, with the learned potential PET-MAD choosing the steps, 5 runs (48 atoms): 639 to 1,161 s each on 16 vCPUs (AMD EPYC, Intel Xeon).", "rev-vdW-DF2 single point on a slab in VASP, with Bader's charges by critic2, 4 runs (48 atoms): 831 to 1,272 s each on 16 vCPUs (AMD EPYC, Intel Xeon).", "RPBE, BEEF-vdW and r²SCAN+rVV10 single points on a slab in VASP, 4 runs (48 atoms): 4,822 to 5,836 s each on 16 vCPUs (AMD EPYC, Intel Xeon).", "rev-vdW-DF2 test for spin in VASP, 4 runs (48 atoms): 960 to 4,755 s each on 16 vCPUs (AMD EPYC, Intel Xeon)."]}